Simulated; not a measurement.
{"formula": "HoAsO4", "space_group": "I4_1/amd", "property": "point defect", "of": {"defect": "interstitial O"}, "method": {"name": "HSE06 supercell at one k-point, with the atoms held where r²SCAN left them after a search in PBEsol, and corrected for its size", "program": "VASP 6.6.1, with our DFT code for the band gap and the permittivities, and pydefect 0.10.1 for the correction"}, "notes": ["Charges from +2 to −2 were calculated, in a supercell of 72 atoms whose images lie 9.9 Å apart. There, at one mean-value k-point, away from Γ, VASP relaxed 16 defect structures with PBEsol, and then, with r²SCAN, the best at each charge that the defect held. A relaxation stops, often at its first step in the second functional, once it is predicted to gain under 4 meV more in the first or 8 meV in the second, and that gain is counted. One that runs out of steps may have up to 50 meV left. The size correction (after Kumagai and Oba) uses a static permittivity of 8.8 to 10.1 by axis.", "Each charge's spin was chosen at a k-point that splits degenerate levels, and in PBEsol unless another came close there, so a higher one may be the true one. Only its likeliest places were calculated, so a lower one may have been missed. Only the nearest neighbours are listed, so longer bonds may be left out.", "The remaining notes are on the crystal's structure and ground state.", "Ho is calculated as trivalent, with its 4f electrons held in the core, so their moment and levels are left out. Its PAW file is pslibrary's, regenerated with an added f projector that was set by agreement with VASP.", "The gap in r²SCAN is usually too narrow, but the 4f levels that are left out, above all Pr's and Tb's, can really lie inside a wide gap, and make the real one narrower still."], "caution": "Some of these results are doubtful; see the notes after them.", "values": {"host_band_gap_eV": 6.07, "stable_charges": [2, 1, 0, -1, -2], "transition_levels": [{"charges": "+2/+1", "above_valence_band_eV": 0.43, "below_conduction_band_eV": 5.64}, {"charges": "+1/0", "above_valence_band_eV": 1.38, "below_conduction_band_eV": 4.69}, {"charges": "0/-1", "above_valence_band_eV": 3.32, "below_conduction_band_eV": 2.76}, {"charges": "-1/-2", "above_valence_band_eV": 3.45, "below_conduction_band_eV": 2.63}]}, "structure": {"origin_choice": 2, "cell": {"a": 7.027, "c": 6.264}, "sites": [["Ho", "4a", 0, 0.75, 0.125], ["As", "4b", 0, 0.25, 0.375], ["O", "16h", 0, 0.068, 0.1995]], "relaxed_in": "r²SCAN", "starting_structure": "a calculated one from the Materials Project"}, "ground_state": {"method": "r²SCAN", "program": "our DFT code", "energy_above_hull_meV_per_atom": 0, "magnetic_order_without_4f_moments": "none"}, "notes_on_the_results": {"notes": ["VASP then ran HSE06 on five of the defect's structures and on the perfect cell, with the atoms held. Those are the states that were stable in r²SCAN or might become so, and the hybrid hasn't tested any other charge. The valence-band top is the perfect cell's highest level, moved by r²SCAN's step from its k-point to the true top, and the gap of 6.1 eV is HSE06's by our DFT code. The 4f electrons of Ho are held in the core, so any band edge, level or trapping that they would bring is left out.", "As the Fermi level rises through the gap, the defect's charge goes from +2 to +1, then 0, then −1, then −2. (+2/+1) lies 0.43 eV above the valence-band top and 5.64 eV below the conduction-band bottom. (+1/0) lies 1.38 eV above the valence-band top and 4.69 eV below the conduction-band bottom. (0/−1) lies 3.32 eV above the valence-band top and 2.76 eV below the conduction-band bottom. (−1/−2) lies 3.45 eV above the valence-band top and 2.63 eV below the conduction-band bottom.", "Counting from the valence-band top, the study from r²SCAN's energies, in the same gap, has (+2/+1) at 0.34 eV; (+1/0) at 1.39 eV; (0/−1) at 3.10 eV; (−1/−2) at 3.44 eV.", "At a charge of −2, it has 2 As at 1.88 to 1.95 Å and 1 Ho at 2.40 Å, and 2 O atoms have moved 0.6 to 0.8 Å away from it. At a charge of −1, with one unpaired electron and 88% of the atoms' spin on two O, it has 1 As at 1.77 Å, 1 O at 2.05 Å and 1 Ho at 2.34 Å, and one O atom has moved 0.9 Å away from it. At a charge of 0, it has 1 O at 1.55 Å, and one O atom has moved 0.8 Å away from it. At a charge of +1, with one unpaired electron and 61% of the atoms' spin on one O, it has 1 O at 1.38 Å. At a charge of +2, it has 2 O at 1.46 to 1.50 Å.", "At a charge of +1, HSE06 leaves a force of 1.6 eV/Å, net of any in the perfect cell, on an atom, so that state might gain up to some tenths of an eV by relaxing.", "The charge −1 is stable by only 0.07 eV, which is within this method's error, so it may not be stable at all. In the study in r²SCAN, the last hole at a charge of +2 is bound hardly more deeply, if at all, than one that traps itself in the perfect crystal, which gains 0.62 eV with its self-interaction avoided. So it may belong or pass to the host, and that charge may not be stable. HSE06 often makes so wide a gap too narrow, by a few tenths of an eV or, in the widest, by over 2 eV, so levels may lie further from one edge or both than is given, and one just inside the true gap may be missed.", "The remaining notes are on the crystal's structure and ground state.", "Only estimates put some other structures of this formula higher, so one may still be lower. They rest partly on a stored DFT result in our DFT code's r²SCAN+rVV10, shifted by a fit to the scale of our DFT code's r²SCAN, and partly on a structure that a learned potential relaxed, and DFT didn't."], "on_the_method": {"known_error": "This sort of defect wasn't checked systematically, but donors' levels deeper than 0.1 eV were 0.3 eV from measured ones on average, and anion vacancies' 0.5 eV."}}, "run_times": {"this_property": ["Our DFT code, r²SCAN single point (12 atoms, 4×4×4 k-mesh): 6 s on 4 vCPUs (AMD EPYC).", "Our DFT code, HSE06 single point with band energies (12 atoms, 32 k-points, bands at 2 k-points): 26 s on 16 vCPUs (AMD EPYC).", "Our DFT code, r²SCAN single point with band energies (12 atoms, 5×5×5 k-mesh, bands at 4 k-points): 6 s on 4 vCPUs (AMD EPYC).", "Our DFT code, r²SCAN DFPT Γ-point phonons, permittivity and Born charges with their ground state (12 atoms, 4×4×4 k-mesh, 4×4×4 k-mesh for the field's response in a reduced basis, 8×8×8 k-mesh for the sum of the electric susceptibility): 3.0 min on 16 vCPUs (AMD EPYC).", "pydefect, finite-size charge corrections, 19 runs: 2 to 3 s each on 4 vCPUs (AMD EPYC), summing to 46 s.", "Its runs, timed or not, include those on the perfect crystal, and the semilocal search for the defect's structures."]}}